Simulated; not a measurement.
{"fragment": "SiH2F", "formula": "SiH2F", "face": "W(110)", "about": "Part of a network of reactions for the thermal atomic layer deposition of W on itself. The slab was cut from the crystal at rev-vdW-DF2's lattice (a = 3.172 Å), and is 6.7 Å thick, with its lowest 50% of atoms held. In rev-vdW-DF2's tests of this slab with Cl, CO and an adatom, a finer k-mesh than the energies' moved an energy of adsorption by up to 0.04 eV (2.1%), a wider cell (where the site was the same) by 0.010 eV (0.5%), and more held layers by 0.02 eV (0.8%), where the percentages are of those energies' mean size.", "method": "Plane-wave PAW DFT. rev-vdW-DF2 made the structures and vibrations, from starts that learned potentials proposed, and r²SCAN+rVV10, optB88-vdW and RPBE are single points on those structures. optB88-vdW is close kin to rev-vdW-DF2, so their agreement shows little, and RPBE has no dispersion, so it binds large fragments too weakly. A star marks what is adsorbed. Each fragment is alone in its cell on a clean face, where a film that grows is crowded and rough. Energies are electronic, with no zero-point energy unless they say so. The slab is W64, with its lowest 32 atoms held, in a cell of 1.14 nm² by 22.5 Å, with a dipole correction. Its k-mesh is 3×3 for structures and 3×3 for energies, which are extrapolated from a Gaussian smearing of 0.2 eV. Each energy had a search for lower electronic states. rev-vdW-DF2's also tested for a magnet, and the other methods have spin only where it found one. Free molecules and solids were relaxed in rev-vdW-DF2 too, in cells and meshes of their own, and each method has one cutoff for them and the slab. Atoms count as bonded within 1.22 times the sum of their covalent radii plus 0.1 Å, and hollows of different stacking aren't told apart. Wavenumbers are with the slab held still, so by the reduced mass the stretch of a bond to one of its atoms is too low, by up to about half where that atom is much the lighter.", "search": "The learned potential PET-MAD relaxed 40 starts, which were made by docking it at random sites. It then tried 16 changes to the lowest. Another learned potential relaxed 96 more starts. DFT relaxed 2 of the proposed structures.", "known_errors": ["Against 9 binding energies of H, O and small molecules on Ru, Rh and Ir, derived from measurements, the mean absolute error was 0.33 eV (29% of the mean size) in rev-vdW-DF2, 0.49 (43%) in r²SCAN+rVV10, 0.33 (29%) in optB88-vdW and 0.29 (25%) in RPBE. In rev-vdW-DF2, all of them were too strong. RPBE's error is mostly that of NH₃ and two alkanes, which it binds too weakly or not at all. In rev-vdW-DF2, 7 differences between them of over 0.2 eV (0.61 on average) were 25% off, and 100% had the right sign. So rev-vdW-DF2 missed our pass mark (0.2 eV and 25%, with differences under 50% off and 85% right in sign). Trends between faces are barely tested. No measured case had a halogen, a precursor or a large ligand, or was on Mo or a compound.", "A random 75 early fragments were searched again, about three times as hard and from another seed. In rev-vdW-DF2 that found a state over 0.1 eV lower (3% of a mean formation energy) in 6 of them, by at most 0.8 eV. The larger ones among them had had about 50 to 65 starts on PET-MAD, where later ones have 112."], "first_starts_that_became_something_else_on_PET-MAD": {"SiHF* + H*": 5, "SiH2* + F*": 2, "SiF* + 2 H*": 2}, "formation_energy_eV": {"reaction": "HF(g) + SiH4(g) → SiH2F* + 1.5 H2(g)", "rev-vdW-DF2": -3.43, "r²SCAN+rVV10": -3.87, "optB88-vdW": -3.3, "RPBE": -2.82, "range": "1.05 eV, 31% of their mean size (0.57 eV without RPBE)", "signs": "agree"}, "in_rev-vdW-DF2": {"bonded": "Si to 3 W; H to 1 W (×2)", "bonds_to_the_slab_Å": {"Si2–W(s)": [2.48, 2.53, 2.56], "H3–W(s)": [1.83], "H4–W(s)": [1.84]}, "own_bonds_Å": {"F1–Si2": 1.61, "Si2–H3": 1.78, "Si2–H4": 1.72}, "bader_charge_e": -0.57, "bader_charges_e": {"F1": -0.85, "Si2": 1.3, "H3": -0.48, "H4": -0.54}, "work_function_eV": {"clean": 5.02, "with_it": 5.24}, "d_band_centre_of_the_bonded_atoms_when_clean_eV": 0.0, "largest_move_of_a_slab_atom_Å": 0.11, "wavenumbers_cm-1": "104 121 223 247 293 423 549 840 859 1094 1557 1588", "poses_and_their_eV_above_it_on_the_structures_mesh": [["Si to 3 W; H to 1 W (×2)", 0.0], ["Si to 3 W; H to 1 W (×2)", 0.05]], "structure_Å": "F1 0.00 0.00 3.46; Si2 -0.19 -0.01 1.86; H3 -1.74 0.86 1.92; H4 -0.86 -1.58 1.87; W(s) 1.10 1.01 0.00; W(s) -0.78 -1.65 0.03; W(s) -1.73 1.02 0.09"}, "run_times": ["a search for a fragment's poses with the learned potential PET-MAD (68 atoms): 126 s on 16 vCPUs (AMD EPYC).", "relaxations with a learned potential, and not DFT (68 atoms): 12 s on one shared H100.", "rev-vdW-DF2 relaxation of a slab, 3 runs (64 to 68 atoms): 77 to 158 s each on 16 vCPUs (AMD EPYC, Intel Xeon).", "rev-vdW-DF2 single point on a slab, with a search for lower electronic states, 3 runs (64 to 68 atoms): 35 to 337 s each on 16 vCPUs (AMD EPYC).", "r²SCAN+rVV10 single point on a slab, with a search for lower electronic states, 2 runs (64 to 68 atoms): 135 to 196 s each on 16 vCPUs (AMD EPYC, Intel Xeon).", "optB88-vdW single point on a slab, with a search for lower electronic states, 2 runs (64 to 68 atoms): 75 to 104 s each on 16 vCPUs (AMD EPYC, Intel Xeon).", "RPBE single point on a slab, with a search for lower electronic states, 2 runs (64 to 68 atoms): 36 to 55 s each on 16 vCPUs (AMD EPYC, Intel Xeon).", "rev-vdW-DF2 force constants of an adsorbate by finite differences in the DFT code (68 atoms): 522 s on 16 vCPUs (AMD EPYC)."]}